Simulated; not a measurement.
{"formula": "YBiCr2O6", "space_group": "R3", "property": "magnetic ordering temperature, exchange couplings and magnons", "method": {"name": "r²SCAN linear response, with a classical Monte Carlo", "program": "The DFT code and UppASD 6.0.2"}, "notes": ["The spins are turned slightly, with all the electrons free to relax, and the energy is mapped on E = −Σ J e·e over pairs of unit vectors, so a positive J favours parallel spins.", "The response leaves out the U with which the crystal was relaxed.", "The Curie–Weiss temperature is much rougher than an ordering temperature, and can have the wrong sign where couplings compete.", "A coupling's neighbours are the number of such pairs that an atom of its first site has, on average.", "With the same couplings, quantum spins S would have mean-field and Curie–Weiss temperatures (S + 1)/S times as large as these classical ones.", "An element's sites are numbered as they come in the structure.", "The values leave out spin–orbit coupling.", "The remaining notes are on the crystal's structure and ground state.", "In our tests on oxides, the gap in r²SCAN with a U missed measured ones by 0.5 eV on average, and was about as often too wide as too narrow.", "With spin–orbit coupling a gap in r²SCAN+U is usually too narrow, so it needn't be nearer the real one than the gap without.", "r²SCAN+U can choose the wrong magnetic order, or give one to a crystal that really has none."], "structure": {"cell": {"a": 5.466, "c": 13.326}, "sites": [["Y", "3a", 0, 0, 0], ["Bi", "3a", 0, 0, 0.5001], ["Cr", "3a", 0, 0, 0.2287], ["Cr", "3a", 0, 0, 0.7293], ["O", "9b", 0.0823, 0.7335, 0.3036], ["O", "9b", 0.098, 0.3455, 0.8051]], "relaxed_in": "r²SCAN+U (U = 1 eV on Cr)", "starting_structure": "a calculated one from the Alexandria database"}, "values": {"curie_temperature_K": 95, "mean_field_temperature_K": 141, "curie_weiss_temperature_K": -149, "model_keeps_the_order": true, "magnon_bandwidth_meV": 26, "mean_spins_with_what_they_induce_μB": {"Cr1": 2.94, "Cr2": 2.94}, "chief_couplings": [{"pair": "Cr1–Cr2", "distance_Å": 3.86, "neighbours": 3, "spins": "opposed", "J_meV": -9.3}, {"pair": "Cr1–Cr2", "distance_Å": 3.86, "neighbours": 3, "spins": "opposed", "J_meV": -3.1}, {"pair": "Cr1–Cr1", "distance_Å": 5.45, "neighbours": 6, "spins": "parallel", "J_meV": -0.26}, {"pair": "Cr2–Cr2", "distance_Å": 5.45, "neighbours": 6, "spins": "parallel", "J_meV": -0.34}]}, "ground_state": {"method": "r²SCAN+U", "program": "dft", "energy_above_hull_meV_per_atom": 49, "magnetic_order": "ferrimagnetic"}, "notes_on_the_results": {"notes": ["In this calculation it is an insulator.", "All of one atom's couplings add up to: Cr1 +37.3, Cr2 +35.4 meV. In such a sum each counts as positive where it favours this order. The model fades them out between 7 and 14 Å, and each sum is of the faded ones, though the chief couplings are given whole. In the model, parallel spins lie 37 meV per spin above this order, with the structure held.", "In the model this order is stable against every small turn, so no spiral, canting or other order lies lower.", "The magnons are from linear spin-wave theory without anisotropy, and long waves travel at 8.8 km/s in the fastest direction and 6.9 in the slowest.", "The response is on a k-mesh of 162 points, with a smearing of 0.05 eV.", "For Cr, Mn, Fe and Ni, r²SCAN's couplings are usually too strong (judging by Alaei et al., arXiv:2504.15764). Classical spins order too low, which partly hides that in the temperature.", "The remaining notes are on the crystal's structure and ground state.", "Its opposed Cr moments are equal, as in an antiferromagnet, and it counts as ferrimagnetic only because no symmetry relates their sites."]}, "run_times": {"this_property": ["r²SCAN single point (10 atoms, 5×5×5 k-mesh, spin-polarised, light settings): 11 s on 4 vCPUs (AMD EPYC).", "r²SCAN single point with exchange couplings (10 atoms, 162 k-points, spin-polarised): 3.7 min on 4 vCPUs (Intel Xeon).", "UppASD, classical Heisenberg Monte Carlo temperature scan with the model's ground state and spin waves (2 spins and 202 couplings per cell, supercells of some thousands of spins): 2.1 min on 2 vCPUs (AMD EPYC).", "Together these used 20 vCPU-minutes."]}}